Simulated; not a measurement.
{"formula": "Ag3BiF7", "space_group": "Cm", "property": "infrared spectrum", "method": {"name": "r²SCAN, from the harmonic vibrations at Γ and the Born charges, with those charges from Berry phases, and with the electronic permittivity in PBEsol+U (U = 5 eV on Ag)", "program": "dft", "known_error": "In our tests of r²SCAN on 200 measured infrared and Raman lines of 41 crystals, half of the frequencies were within 1.6% and nine in ten within 7%, soft ones worst, but no intensity was compared with a measurement; none of those tests was on a magnet."}, "notes": ["By symmetry, the optical modes are 17A′ + 13A″, seen in both Raman and infrared spectra.", "Only a few kinds of bond are examined in naming a mode's motion, so it may also stretch others.", "The lines are at their harmonic, transverse frequencies. Stability away from Γ wasn't calculated. Intensities are areas, averaged over directions and for a mole of the formula as it's written. A relative one has the largest as 100. Brackets give the direction of the field that is absorbed. Only the main shares of the kinetic energy are given.", "The values leave out spin–orbit coupling.", "The remaining notes are on the crystal's structure and ground state.", "r²SCAN can choose the wrong magnetic order, or give one to a crystal that really has none."], "caution": "The crystal's structure or ground state is in some doubt; see the notes after the results.", "structure": {"cell": {"a": 7.962, "b": 7.844, "c": 6.838, "beta": 126.21}, "sites": [["Ag", "2a", 0, 0, 0], ["Ag", "4b", 0.0131, 0.2405, 0.5023], ["Bi", "2a", 0.5306, 0, 0.9719], ["F", "2a", 0.2182, 0, 0.8634], ["F", "2a", 0.5811, 0, 0.6328], ["F", "2a", 0.9181, 0, 0.2888], ["F", "4b", 0.0873, 0.2947, 0.2296], ["F", "4b", 0.4001, 0.2482, 0.7408]], "relaxed_in": "r²SCAN", "starting_structure": "a calculated one from the Alexandria database"}, "values": {"infrared_active_lines": 30, "strongest_line_cm-1": null}, "ground_state": {"method": "r²SCAN", "program": "dft", "energy_above_hull_meV_per_atom": 39, "magnetic_order": "antiferromagnetic", "kind_of_order_is_decided_in_this_method": false}, "notes_on_the_results": {"notes": ["HSE06 gave no electronic permittivity. The response to a field didn't converge with the k-points of our usual mesh, and no finer one was run. So PBEsol stood in for HSE06, with a U of 5 eV on Ag. In our tests PBEsol+U's value was 8 to 34% above HSE06's in seven magnets, and 81% in one with a narrow gap, so it doesn't compare well with another crystal's in HSE06. In PBEsol+U the least direct gap is only 0.30 eV, just under our limit of 0.3 eV, below which the response to a field may not be converged. So the spectrum's numbers are only as calculated, and none but the number of lines counts as a value.", "The Born charges, as means over directions and each element's atoms, are 1.51 for Ag, 3.82 for Bi and −1.19 for F. A line's dipole needn't follow from the mean Born charges, since their principal values run from 0.71 to 2.33 for Ag, from 3.15 to 4.64 for Bi and from −4.29 to 2.32 for F.", "The highest longitudinal wave lies at 463 cm⁻¹.", "The remaining notes are on the crystal's structure and ground state.", "The magnetic order is undecided, since the lowest states are too close to rank with confidence.", "The gap depends on the order: in r²SCAN and on the same k-points, another state, with a net moment of 1.0 μB per formula unit, has a gap that is 0.18 eV narrower.", "Without a U, the gap in r²SCAN of a compound with moments on an open d shell can be several times too narrow."]}, "run_times": {"this_property": ["r²SCAN finite-difference Γ-point phonons with their ground state (22 atoms, 120 k-points, spin-polarised): 85 min on 16 vCPUs (Intel Xeon).", "r²SCAN single point with Berry-phase polarisation, 39 runs (22 atoms, 196 k-points, spin-polarised): 43 s to 3.1 min each on 16 vCPUs, summing to 73 min.", "HSE06 single point (22 atoms, 30 k-points, spin-polarised): 1.7 min on 16 vCPUs (Intel Xeon).", "HSE06 DFPT permittivity and Born charges with their ground state (22 atoms, 30 k-points, spin-polarised): 56 min on 32 vCPUs (Intel Xeon).", "PBEsol+U single point, 4 runs (22 atoms, spin-polarised): from 16 s (16 k-points, light settings) to 24 s (30 k-points) on 4 vCPUs, summing to 84 s.", "PBEsol+U single point (22 atoms, 120 k-points, spin-polarised): 39 s on 16 vCPUs (Intel Xeon).", "PBEsol+U search for the lowest filling of the orbitals, 2 runs (22 atoms, 8 k-points, spin-polarised, light settings): 24 to 28 s each on 4 vCPUs.", "PBEsol+U single point with band energies, 2 runs (22 atoms, 120 k-points, spin-polarised): 36 s (bands at 10 k-points) and 80 s (bands at 134 k-points) on 16 vCPUs (Intel Xeon).", "PBEsol+U DFPT permittivity and Born charges with their ground state (22 atoms, 120 k-points, 640-point k-mesh for the field's response in a reduced basis, spin-polarised): 25 min on 32 vCPUs (Intel Xeon).", "Together these used 87 vCPU-hours."]}}